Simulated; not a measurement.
{"material": "amorphous SiO₂/largely crystalline HfO₂ with an oxide layer of 50% In and 50% Li, at 3.6×10¹⁴ cations/cm²", "family": "thinner and thicker dipole layers between amorphous silica and largely crystalline hafnia", "design": {"dopant": "Li", "codopant": "In", "share": 50, "cations": 4}, "added_cations_1e14_per_cm2": {"In": 1.81, "Li": 1.81}, "method": "Learned potentials made this structure. NEP89 quenched the two films, and PET-MAD relaxed them, and then, with every mass set to 25 u, melted the middle of the stack at 5000 K, held it at 3200 K for 4.5 ps, cooled it to 1400 K in 9 ps and then to 100 K, and relaxed it. r²SCAN at 500 eV (PAW, Γ point, dipole correction) then relaxed it for up to 12 steps, towards 0.12 eV/Å. Atoms tagged 0 stayed where the potentials put them, and those tagged 2 moved as one body. The undoped stacks' and crystalline oxides' values were calculated beforehand in the DFT code, with the same PAW files. A threshold shift is the vacuum step of a blank, which is the same stack with a layer of HfO₂, less this stack's. The blank's layer has as many cations as this one. What HSE06 adds to the blank is taken from a blank with eight. No cell was tested for whether bonds still join the silica to the hafnia.", "check_against_measurements": "At this dose the method failed its check. With La, Al and Y, mean shifts from the blank were 0.165 V off, where predicting no shift gives 0.166, though the three came out in the measured order. From the stack with no layer, which wasn't the check's zero, they were 0.05 V off. The measured values were interpolated or scaled from other doses, and the other elements and quantities are unchecked at this one. No measured shift was compared for In. No measured shift was compared for Li.", "limits": "There is no silicon channel, gate metal or fixed charge, and the layer was put at the interface by hand. The potentials have no explicit long-range electrostatics. PET-MAD's energies favour large dipoles more than r²SCAN's do, so it probably exaggerates differences between layers. The slab's free faces can set its gap. The melt's height is fixed by an assumed volume for each oxide, which the added thickness mostly repeats.", "note": "This is one small glass. Its step scatters from glass to glass by 0.6 to 1.2 V, depending on the layer, so only the mean of many is a prediction. A state's shares are as the DFT code divides it among the atoms, and another division would give other shares.", "zero_of_the_shifts": "The blank only adds HfO₂ to HfO₂, which should shift nothing, yet its vacuum step lies 0.21 ± 0.05 V from that of the stack with no layer, for an unknown cause. So the zero of these shifts is unsure by about that much, and those from the blank were mostly more negative than the measured ones.", "threshold_shift_of_all_cells_V": {"mean": -0.477, "standard_error": 0.083, "cells": 128, "mean_from_the_stack_with_no_layer": -0.264}, "r2SCAN": {"vacuum_step_hafnia_less_silica_eV": -0.878, "slab_gap_eV": 3.636, "highest_filled_state_shares": {"Si": 0.02, "O": 0.94, "Hf": 0.01, "In": 0.03, "Li": 0.0}, "lowest_empty_state_shares": {"Si": 0.04, "O": 0.52, "Hf": 0.16, "In": 0.27, "Li": 0.01}, "threshold_shift_V": -0.563, "largest_force_left_eV_per_angstrom": 0.071, "dopants": {"In": {"effective_coordination_number": 4.28, "oxygen_bond_angstrom": 2.105, "share_of_its_oxygens_on_Si": 0.56, "share_of_its_oxygens_on_Hf": 0.67}, "Li": {"effective_coordination_number": 2.47, "oxygen_bond_angstrom": 1.882, "share_of_its_oxygens_on_Si": 0.75, "share_of_its_oxygens_on_Hf": 0.25}}, "Si_O_Si_bridges": 41, "oxygens_on_one_Si": 15, "O_O_bonds": 0}, "structure_from_the_learned_potentials": {"cell_angstrom": [10.5, 10.5, 28.0], "elements": "Si Si Si O O Si O Si O O O O O Si O Si O Si O O O Si O O Si O O O O O Si Si Si O Si Si O Si O O O O Si O Si O O O O O Si Si O O O Si Si O O O Si O O Si O O O O O O O O O O Hf O Hf Hf Hf O O Hf O O O O O O Hf Hf O Hf Hf O O Hf Hf O O Hf Hf Hf O O O Hf O Hf O Hf Hf O O O O O Hf O O Hf O O O O O O O O O O Hf O O O O O Hf O O Hf O O O Hf In O O O Li In Li O", "tags": "01111111100001010101110111110010001100111110011111000000000100001001011121112222112112211221212212122121211122121112112211112121121122212122222111111111", "positions_angstrom": [[6.223, 4.49, 6.782], [8.17, 4.268, 10.944], [9.742, 4.554, 13.408], [2.943, 7.27, 9.537], [5.577, 6.228, 14.117], [1.207, 5.494, 11.18], [0.742, 7.055, 10.929], [2.233, 7.223, 15.137], [4.564, 8.597, 18.228], [4.187, 0.811, 6.131], [7.568, 8.087, 6.233], [6.368, 3.982, 8.31], [7.666, 4.291, 6.034], [3.647, 8.48, 12.506], [9.73, 7.758, 7.714], [5.649, 0.056, 11.66], [4.166, 2.169, 8.326], [8.558, 2.652, 15.117], [9.373, 4.705, 7.968], [7.3, 3.729, 15.15], [2.931, 3.857, 16.931], [2.705, 4.15, 15.267], [4.89, 8.663, 6.586], [9.402, 5.756, 17.253], [5.345, 6.938, 15.503], [7.575, 5.566, 10.083], [6.427, 6.356, 16.668], [6.431, 9.47, 10.732], [3.679, 10.112, 8.425], [10.27, 10.38, 7.442], [6.916, 9.449, 9.204], [9.988, 9.17, 8.456], [6.169, 7.696, 7.042], [6.127, 0.39, 8.607], [6.257, 4.646, 9.737], [3.829, 6.377, 10.567], [9.416, 6.224, 5.685], [9.2, 7.764, 6.18], [9.38, 3.474, 10.205], [1.03, 4.772, 9.733], [9.614, 5.624, 14.584], [7.68, 8.428, 13.216], [1.734, 8.165, 10.22], [8.571, 9.499, 9.133], [10.389, 3.931, 8.981], [4.742, 9.666, 12.712], [6.701, 3.494, 10.84], [0.52, 4.742, 12.406], [2.815, 5.468, 11.473], [6.643, 0.768, 12.673], [9.216, 4.729, 6.338], [3.746, 9.859, 6.805], [6.428, 7.874, 8.666], [5.076, 3.48, 6.176], [2.205, 9.547, 6.264], [0.645, 10.102, 6.109], [0.906, 2.618, 6.439], [0.977, 9.071, 9.076], [0.717, 1.18, 5.637], [4.86, 5.399, 9.866], [3.995, 2.358, 6.705], [5.842, 6.102, 6.744], [2.51, 2.918, 6.313], [4.596, 0.791, 9.088], [4.612, 0.89, 10.698], [0.59, 2.769, 8.059], [10.373, 3.712, 5.762], [3.886, 3.494, 14.389], [10.183, 8.895, 5.414], [3.895, 6.763, 16.24], [7.908, 1.174, 15.175], [4.538, 7.333, 11.672], [9.754, 4.644, 20.764], [2.571, 5.633, 14.536], [7.629, 4.608, 17.254], [1.531, 6.527, 16.614], [1.005, 0.509, 21.057], [6.254, 8.417, 22.154], [2.75, 3.171, 22.156], [6.254, 9.891, 20.765], [5.885, 3.208, 17.226], [9.714, 2.084, 18.451], [6.254, 1.919, 20.572], [1.109, 0.823, 18.931], [2.602, 8.812, 16.394], [4.502, 1.874, 22.529], [1.004, 1.879, 22.53], [8.006, 8.326, 18.485], [6.365, 1.765, 18.498], [9.754, 3.173, 22.157], [2.755, 9.894, 20.771], [10.016, 7.301, 18.459], [6.251, 3.17, 22.156], [5.106, 0.627, 15.12], [1.004, 7.127, 22.53], [9.757, 8.422, 22.158], [4.403, 9.982, 16.662], [2.754, 1.921, 20.571], [5.512, 8.615, 15.459], [4.504, 0.507, 21.056], [4.502, 5.756, 21.05], [6.798, 9.96, 14.284], [6.257, 7.168, 20.567], [4.491, 6.076, 18.934], [8.0, 1.874, 22.528], [1.141, 9.921, 17.352], [10.07, 8.665, 17.008], [2.666, 2.22, 18.331], [8.005, 7.124, 22.523], [1.003, 5.761, 21.054], [8.339, 9.88, 17.241], [1.0, 4.321, 22.583], [9.288, 3.221, 16.54], [1.145, 3.706, 15.269], [7.982, 3.174, 18.669], [4.502, 4.316, 22.578], [0.594, 4.702, 16.918], [1.053, 5.924, 18.906], [9.76, 1.924, 20.573], [2.755, 8.42, 22.156], [3.22, 7.965, 13.931], [9.513, 2.992, 13.86], [8.144, 9.061, 15.502], [8.151, 0.689, 18.962], [8.002, 4.317, 22.579], [7.57, 5.777, 18.94], [9.756, 9.894, 20.77], [6.345, 0.068, 17.34], [0.828, 3.29, 18.368], [6.253, 4.641, 20.764], [2.889, 7.174, 18.168], [9.953, 0.661, 17.033], [4.505, 7.122, 22.523], [2.753, 7.171, 20.57], [9.765, 7.173, 20.57], [4.432, 1.201, 18.85], [8.003, 5.756, 21.052], [1.325, 8.505, 18.749], [2.751, 4.644, 20.768], [8.004, 0.506, 21.057], [4.506, 9.564, 22.581], [8.003, 9.566, 22.582], [1.006, 9.57, 22.586], [6.176, 7.29, 18.53], [9.329, 7.704, 14.364], [2.728, 0.818, 16.909], [8.48, 4.839, 12.395], [2.465, 8.955, 11.456], [6.562, 7.011, 12.714], [5.522, 2.627, 15.204], [4.08, 5.335, 13.407], [0.84, 7.881, 14.502]]}, "structure_after_r2SCAN": {"cell_angstrom": [10.5, 10.5, 28.0], "elements": "Si Si Si O O Si O Si O O O O O Si O Si O Si O O O Si O O Si O O O O O Si Si Si O Si Si O Si O O O O Si O Si O O O O O Si Si O O O Si Si O O O Si O O Si O O O O O O O O O O Hf O Hf Hf Hf O O Hf O O O O O O Hf Hf O Hf Hf O O Hf Hf O O Hf Hf Hf O O O Hf O Hf O Hf Hf O O O O O Hf O O Hf O O O O O O O O O O Hf O O O O O Hf O O Hf O O O Hf In O O O Li In Li O", "tags": "01111111100001010101110111110010001100111110011111000000000100001001011121112222112112211221212212122121211122121112112211112121121122212122222111111111", "positions_angstrom": [[6.223, 4.49, 6.782], [8.186, 4.251, 10.927], [9.711, 4.824, 13.416], [3.019, 7.366, 9.604], [5.616, 6.512, 14.342], [1.217, 5.547, 11.164], [0.78, 7.112, 10.926], [2.245, 7.547, 15.334], [4.588, 8.935, 18.394], [4.187, 0.811, 6.131], [7.568, 8.087, 6.233], [6.368, 3.982, 8.31], [7.666, 4.291, 6.034], [3.62, 8.603, 12.602], [9.73, 7.758, 7.714], [5.672, 0.095, 11.663], [4.166, 2.169, 8.326], [8.568, 3.11, 15.307], [9.373, 4.705, 7.968], [7.382, 4.257, 15.385], [2.982, 4.154, 17.2], [2.79, 4.48, 15.53], [4.89, 8.663, 6.586], [9.452, 6.071, 17.333], [5.412, 7.232, 15.722], [7.658, 5.547, 10.025], [6.505, 6.69, 16.892], [6.44, 9.484, 10.744], [3.679, 10.112, 8.425], [10.27, 10.38, 7.442], [6.916, 9.453, 9.208], [9.988, 9.17, 8.456], [6.169, 7.696, 7.042], [6.127, 0.39, 8.607], [6.291, 4.69, 9.731], [3.859, 6.439, 10.648], [9.416, 6.224, 5.685], [9.2, 7.764, 6.18], [9.394, 3.438, 10.201], [1.0, 4.813, 9.728], [9.534, 6.018, 14.431], [7.622, 8.648, 13.415], [1.771, 8.231, 10.248], [8.571, 9.499, 9.133], [10.389, 3.931, 8.981], [4.763, 9.754, 12.739], [6.693, 3.527, 10.832], [0.503, 4.878, 12.418], [2.82, 5.468, 11.437], [6.666, 0.861, 12.639], [9.216, 4.729, 6.338], [3.746, 9.859, 6.805], [6.428, 7.874, 8.666], [5.076, 3.48, 6.176], [2.205, 9.547, 6.264], [0.645, 10.102, 6.109], [0.906, 2.618, 6.439], [0.977, 9.071, 9.076], [0.717, 1.18, 5.637], [4.947, 5.532, 9.926], [3.995, 2.358, 6.705], [5.842, 6.102, 6.744], [2.51, 2.918, 6.313], [4.596, 0.791, 9.088], [4.62, 0.9, 10.692], [0.59, 2.769, 8.059], [10.373, 3.712, 5.762], [3.991, 3.818, 14.676], [10.183, 8.895, 5.414], [3.991, 7.075, 16.492], [7.691, 1.742, 15.242], [4.466, 7.361, 11.85], [9.764, 4.973, 20.968], [2.658, 5.954, 14.758], [7.677, 4.937, 17.461], [1.603, 6.81, 16.814], [1.016, 0.838, 21.261], [6.264, 8.746, 22.358], [2.76, 3.5, 22.36], [6.264, 10.22, 20.969], [5.944, 3.525, 17.399], [9.723, 2.384, 18.655], [6.264, 2.248, 20.775], [1.109, 1.095, 19.114], [2.612, 9.081, 16.516], [4.512, 2.203, 22.733], [1.014, 2.208, 22.733], [7.948, 8.686, 18.656], [6.375, 2.099, 18.69], [9.764, 3.502, 22.36], [2.766, 10.223, 20.974], [9.933, 7.57, 18.65], [6.261, 3.498, 22.36], [5.078, 0.889, 15.198], [1.014, 7.456, 22.734], [9.767, 8.751, 22.362], [4.422, 10.277, 16.769], [2.764, 2.25, 20.775], [5.608, 8.902, 15.636], [4.514, 0.836, 21.26], [4.512, 6.085, 21.253], [6.778, 10.262, 14.366], [6.267, 7.496, 20.771], [4.514, 6.405, 19.148], [8.01, 2.203, 22.731], [1.127, 10.194, 17.509], [10.008, 8.951, 17.225], [2.674, 2.482, 18.547], [8.015, 7.453, 22.727], [1.013, 6.09, 21.257], [8.324, 10.206, 17.413], [1.01, 4.65, 22.787], [9.322, 3.526, 16.757], [1.217, 4.068, 15.525], [8.01, 3.506, 18.891], [4.513, 4.644, 22.781], [0.664, 5.0, 17.197], [1.022, 6.228, 19.095], [9.77, 2.252, 20.776], [2.765, 8.749, 22.36], [3.195, 8.26, 14.076], [9.587, 3.336, 14.087], [8.33, 9.712, 15.512], [8.152, 0.997, 19.137], [8.012, 4.646, 22.782], [7.724, 6.177, 19.147], [9.766, 10.223, 20.973], [6.34, 0.448, 17.46], [0.852, 3.568, 18.623], [6.263, 4.97, 20.968], [2.911, 7.491, 18.353], [9.944, 0.968, 17.213], [4.516, 7.451, 22.727], [2.763, 7.5, 20.773], [9.775, 7.502, 20.774], [4.455, 1.551, 19.074], [8.013, 6.085, 21.256], [1.32, 8.794, 18.892], [2.761, 4.972, 20.972], [8.014, 0.835, 21.26], [4.516, 9.893, 22.785], [8.013, 9.895, 22.786], [1.016, 9.898, 22.79], [6.167, 7.619, 18.742], [9.341, 8.076, 14.486], [2.759, 1.071, 17.125], [8.446, 4.824, 12.38], [2.459, 9.04, 11.502], [6.56, 7.214, 12.93], [5.669, 2.896, 15.381], [4.164, 5.596, 13.662], [0.83, 8.199, 14.756]]}, "run_times": ["melt and quench of 2 cells with the learned potential PET-MAD, 64 runs (152 atoms): 3,425 to 6,943 s each on 4 vCPUs (AMD EPYC, Intel Xeon).", "r²SCAN relaxation, 128 runs (152 atoms): 103 to 882 s each on 16 vCPUs (AMD EPYC, Intel Xeon).", "HSE06 single point, 4 runs (152 atoms): 341 to 690 s each on 16 vCPUs (AMD EPYC, Intel Xeon)."]}